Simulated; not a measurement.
{"title": "On fluorinated α-Al₂O₃(0001), with 15.3 F per nm², one Al atom takes 2 CF₃COO in exchange for the surface's halide", "sort": "ligand exchange", "process": "A model of a step in thermal atomic layer etching. Materials and reagents are varied systematically, so this pair needn't be a known or workable etch.", "surface": "fluorinated α-Al₂O₃(0001), with 15.3 F per nm². The reacting atom is one of the top Al atoms, chosen for its bonds to F. It starts with 3 O and 3 F as neighbours, of which no F is terminal.", "notation": "Each energy is that of its equation's right side less the left, so it's negative where energy is released. What isn't in square brackets is a gas.", "series": [{"series": "On fluorides and fluorinated surfaces, a metal atom takes 2 CF₃COO in exchange for the surface's halide", "what_changes": "the surface", "here": "fluorinated α-Al₂O₃(0001), with 15.3 F per nm²"}, {"series": "On fluorinated α-Al₂O₃(0001), with 15.3 F per nm², one Al atom takes 2 of an anionic ligand in exchange for the surface's halide", "what_changes": "the ligand", "here": "CF₃COO"}, {"series": "On fluorinated α-Al₂O₃(0001), with 15.3 F per nm², one Al atom takes one CF₃COO after another", "what_changes": "their number", "here": 2}], "method": {"slab": "The slab was cut from the bulk crystal, with 4 Al–O₃–Al layers, of which the lowest is held. Each outer Al and its three O were replaced by three F. Its back has the same ending, which is held too. For this record DFT relaxed all but the 28 held atoms of the slab's 126 (Al₄₂O₄₂F₄₂), in a periodic cell of 12.58 by 12.58 Å at 120° (1.37 nm²) that is 25 Å high.", "dft": "Plane-wave PAW DFT in our DFT code, with a cutoff of 570 eV (around which the plane waves fade out), the Γ point alone, Gaussian smearing of 0.02 eV and a dipole correction. Each gas is one molecule in a box, at the same cutoff. Structures were converged on r²SCAN+rVV10's own forces, to 0.03 eV/Å unless a doubt says otherwise, by our optimiser, in which a learned potential only chooses the next point. Each energy is then a single point with a search for lower electronic states, magnetic ones included. The values in HSE06-D3(BJ), rev-vdW-DF2, RPBE and ωB97M-V are such single points on r²SCAN+rVV10's structures, and not those methods' own minima or saddles. RPBE has no dispersion term, so can put a state that dispersion binds, as it does a large adsorbed molecule, far too high.", "search": "Each changed surface was searched with the potential PET-MAD-S 1.6, learned from r²SCAN without spin, with D3(BJ) added, in 144 to 576 relaxations from random starts, short hot dynamics, ligands placed anew and hops of anions. Only forms in which every ligand is whole and bonded to the reacting atom, and no other metal atom has moved by over 1.6 Å, were counted. Those counts include a deeper search, from new starts and with more moves of anions, for the surface with 2 CF₃COO on its Al atom and 2 F fewer and the surface without its Al atom and 3 F. The vacancy was also searched without the limit on moves, which gained 0.1 eV at most. Molecules' shapes and spins were searched with the learned potential OrbMol-v2. DFT relaxed the lowest one or few of each, and its own lowest is given. A lower form may exist."}, "known_errors": ["This sort missed our check against the temperatures at which chlorosilanes and TiCl₄ begin to etch fluoride powders, which tests only an order. Over 17 cases, the energy of an atom's whole removal from one flat face in r²SCAN+rVV10 put 28 of 38 like pairs (74%) in the measured order, where the mark was 75% and chance gives 50%. Those cases rest on seven slabs, and no other ligand or sort of surface was tested.", "A search with twice the effort and another seed led DFT to a form of one of the changed surfaces over 0.1 eV lower in 11 of 46 repeated cases (by up to 1.33 eV). Those repeats were made without any deeper search. On halides, slabs with 1.5 to 2.1 times the atoms changed 12 cases' energies by 0.076 eV on average (2.1% of their mean size), and by at most 0.22. VASP, on the same structures and where it found the same total moments, changed 26 cases' energies by 0.035 eV on average (1.3% of their mean size), and by at most 0.18. A finer k-mesh changed 24 cases' energies by 0.007 eV on average (0.2% of their mean size), and by at most 0.08.", "With two or more ligands on the atom, one search alone can miss a far lower form. ", "Molecules and crystals passed our check of the changes between like cases, against measured or tabulated enthalpies, which include the vibrations that these energies lack. r²SCAN+rVV10's mean errors, with their shares of the enthalpies' mean size, were 0.17 eV (5%) for 19 sublimations of halides, 0.10 eV (9%) for 13 gaseous dimers and adducts, 0.31 eV (33%) for 9 gas reactions that each exchange two to four F for Cl (half of it from InF₃ alone) and 0.33 eV (35%) for 4 reactions that form gaseous acetylacetonates. In the first two groups its values mostly lie above the enthalpies. On r²SCAN+rVV10's structures the four shares were 4, 8, 50 and 52% in HSE06-D3(BJ); 11, 10, 39 and 46% in rev-vdW-DF2; 43, 42, 41 and 53% in RPBE; 4, 5, 35 and 24% in ωB97M-V.", "Energies are electronic ones, extrapolated to no smearing, with no zero-point, thermal or entropy terms and no spin–orbit coupling. They hold for this slab and coverage, and the slab's size wasn't varied for this case.", "These are differences between minima. No barrier was calculated, nor any decomposition of the ligands, and each gas is the one written molecule, though some would condense or form larger ones."], "doubts": ["Its metal atoms are sixfold, under a closed layer of bridging F, so it's probably far less reactive than a rough fluorinated surface."], "values": [{"quantity": "energy to take up the last ligand from its acid", "definition": "[the surface with 1 CF₃COO on its Al atom and 1 F fewer] + CF₃COOH → [the surface with 2 CF₃COO on its Al atom and 2 F fewer] + HF", "eV": {"r²SCAN+rVV10": 0.93, "HSE06-D3(BJ)": 0.98, "rev-vdW-DF2": 1.01, "RPBE": 1.79, "ωB97M-V": 0.84}, "agreement": "The 4 methods with dispersion agree on the sign, and span 0.17 eV, or 18% of r²SCAN+rVV10's value. RPBE, without dispersion, has the same sign as r²SCAN+rVV10."}, {"quantity": "energy for the atom to leave with its ligands", "definition": "[the surface with 2 CF₃COO on its Al atom and 2 F fewer] → [the surface without its Al atom and 3 F] + AlF(CF₃COO)₂", "eV": {"r²SCAN+rVV10": 3.0, "HSE06-D3(BJ)": 2.74, "rev-vdW-DF2": 2.18, "RPBE": -0.56, "ωB97M-V": 3.02}, "agreement": "The 4 methods with dispersion agree on the sign, and span 0.84 eV, or 28% of r²SCAN+rVV10's value. RPBE, without dispersion, has the opposite sign to r²SCAN+rVV10."}, {"quantity": "energy for the atom to leave as its plain halide", "definition": "[the starting surface] → [the surface without its Al atom and 3 F] + AlF₃", "eV": {"r²SCAN+rVV10": 4.86, "HSE06-D3(BJ)": 4.6, "rev-vdW-DF2": 4.01, "RPBE": 2.45, "ωB97M-V": 4.67}, "agreement": "The 4 methods with dispersion agree on the sign, and span 0.85 eV, or 17% of r²SCAN+rVV10's value. RPBE, without dispersion, has the same sign as r²SCAN+rVV10."}, {"quantity": "energy of the whole removal from this site", "definition": "[the starting surface] + 2 CF₃COOH → [the surface without its Al atom and 3 F] + AlF(CF₃COO)₂ + 2 HF", "eV": {"r²SCAN+rVV10": 4.77, "HSE06-D3(BJ)": 4.53, "rev-vdW-DF2": 4.05, "RPBE": 2.67, "ωB97M-V": 4.61}, "agreement": "The 4 methods with dispersion agree on the sign, and span 0.72 eV, or 15% of r²SCAN+rVV10's value. RPBE, without dispersion, has the same sign as r²SCAN+rVV10."}], "notes": ["In the search for the surface with 2 CF₃COO on its Al atom and 2 F fewer, the learned potential met a form 0.66 eV below its own lowest, in which a ligand broke up or bonded to another atom than a metal's, and which DFT didn't calculate. That form was passed over, so the state may be metastable."], "states": {"about": "All of these are r²SCAN+rVV10's, unless a key names another method. An atom's number is its place in the cell, and a bonded neighbour is any atom within about 1.3 times the sum of the covalent radii. A slab's gap and edges are those of the whole thin slab at its k-points, surface states and underside included, so they aren't the material's own. Where a molecule has no bound empty level, its LUMO is a state of its box. The dipole is the whole cell's, and is positive where its positive end is on top. Numbers differ from state to state. Positions are those of the reacting atom, its ligands and their bonded neighbours, or of the atoms around a vacancy, with the vacuum along +z.", "each": [{"state": "the starting surface", "formula": "Al₄₂O₄₂F₄₂", "bonded_neighbours_Å": {"Al104": "F113 1.76, F116 1.76, F120 1.76, O79 1.92, O74 1.92, O73 1.92"}, "bonds_that_tie_it_to_the_surface_Å": {"Al104": [1.76, 1.76, 1.76, 1.92, 1.92, 1.92]}, "bader_charges_e": {"Al104": 2.62}, "gap_eV": {"r²SCAN+rVV10": 7.71, "HSE06-D3(BJ)": 8.7}, "band_edges_from_the_vacuum_eV": {"r²SCAN+rVV10": {"highest_filled": -9.32, "lowest_empty": -1.61}, "HSE06-D3(BJ)": {"highest_filled": -10.19, "lowest_empty": -1.5}}, "dipole_e_Å": -0.04, "positions_Å": "O73 1.11 0.96 10.24; O74 0.28 -1.44 10.24; O79 -1.39 0.48 10.24; Al104 0.00 0.00 11.48; F113 1.52 -0.31 12.31; F116 -1.03 -1.15 12.31; F120 -0.49 1.47 12.31"}, {"state": "the surface with 1 CF₃COO on its Al atom and 1 F fewer", "formula": "Al₄₂C₂O₄₄F₄₄", "other_starts_relaxed_by_dft_lie_higher_by_eV": [0.02, 0.15], "bonded_neighbours_Å": {"Al104": "F113 1.76, F119 1.76, O126 1.83, O74 1.92, O73 1.92, O79 1.93"}, "bonds_that_tie_it_to_the_surface_Å": {"Al104": [1.76, 1.76, 1.92, 1.92, 1.93]}, "ligands'_bonds_to_metal_atoms_Å": ["CF₃COO: O126–Al96 1.98, O126–Al104 1.83"], "rise_from_its_starting_place_Å": 0.02, "bader_charges_e": {"Al104": 2.62, "O126": -1.43, "O132": -1.14, "sum over the ligands": -0.87}, "gap_eV": {"r²SCAN+rVV10": 5.44, "HSE06-D3(BJ)": 6.96}, "dipole_e_Å": -0.18}, {"state": "the surface with 2 CF₃COO on its Al atom and 2 F fewer", "formula": "Al₄₂C₄O₄₆F₄₆", "other_starts_relaxed_by_dft_lie_higher_by_eV": [0.09, 0.09, 0.12, 0.19], "bonded_neighbours_Å": {"Al104": "F118 1.76, O138 1.83, O131 1.87, O74 1.93, O79 1.93, O73 1.93"}, "bonds_that_tie_it_to_the_surface_Å": {"Al104": [1.76, 1.93, 1.93, 1.93]}, "ligands'_bonds_to_metal_atoms_Å": ["CF₃COO: O131–Al96 1.96, O131–Al104 1.87", "CF₃COO: O138–Al95 1.94, O138–Al104 1.83"], "rise_from_its_starting_place_Å": 0.06, "bader_charges_e": {"Al104": 2.61, "O125": -1.16, "O131": -1.42, "O132": -1.14, "O138": -1.44, "sum over the ligands": -1.74}, "gap_eV": {"r²SCAN+rVV10": 5.15, "HSE06-D3(BJ)": 6.65}, "band_edges_from_the_vacuum_eV": {"r²SCAN+rVV10": {"highest_filled": -8.53, "lowest_empty": -3.37}, "HSE06-D3(BJ)": {"highest_filled": -9.52, "lowest_empty": -2.86}}, "dipole_e_Å": -0.35, "positions_Å": "O73 1.12 0.95 10.27; O74 0.26 -1.44 10.31; O79 -1.39 0.47 10.26; Al95 2.71 0.54 11.18; Al96 -0.90 -2.63 11.18; Al104 -0.02 0.02 11.54; F118 -0.48 1.56 12.26; O125 -0.98 0.03 14.37; C126 -1.22 -1.01 13.84; C127 -1.69 -2.21 14.73; F128 -0.93 -3.29 14.56; F129 -1.60 -1.83 16.00; F130 -2.97 -2.53 14.49; O131 -1.06 -1.19 12.50; O132 1.69 -1.66 14.22; C133 1.71 -0.55 13.81; C134 1.97 0.65 14.78; F135 1.25 1.73 14.48; F136 1.68 0.27 16.01; F137 3.27 0.98 14.74; O138 1.52 -0.23 12.49"}, {"state": "CF₃COOH", "formula": "C₂HO₂F₃", "bonded_neighbours_Å": {"H1": "O2 0.97"}, "bader_charges_e": {"H1": 0.61, "O8": -1.18}}, {"state": "HF", "formula": "HF", "bonded_neighbours_Å": {"H1": "F2 0.92"}, "bader_charges_e": {"H1": 0.72, "F2": -0.72}}, {"state": "the surface without its Al atom and 3 F", "formula": "Al₄₁O₄₂F₃₉", "bonded_neighbours_Å": {"O74": "Al96 1.75, Al70 1.79, Al62 1.88", "O79": "Al92 1.75, Al69 1.79, Al62 1.88", "O73": "Al95 1.75, Al67 1.79, Al62 1.88", "Al96": "O74 1.75, O78 1.82, O83 1.86, F112 1.85, F118 1.86", "Al92": "O79 1.75, O76 1.82, O82 1.86, F106 1.85, F116 1.86", "Al95": "O73 1.75, O81 1.82, O88 1.86, F115 1.85, F111 1.86", "F116": "Al103 1.78, Al92 1.86", "F111": "Al99 1.78, Al95 1.86"}, "gap_eV": {"r²SCAN+rVV10": 6.72, "HSE06-D3(BJ)": 7.78}, "dipole_e_Å": 0.28, "positions_Å": "O73 7.45 11.89 10.23; O74 6.58 9.39 10.23; O79 4.84 11.39 10.23; Al92 4.46 12.93 10.98; Al95 8.96 11.46 10.98; Al96 5.44 8.29 10.98; F111 8.82 12.80 12.26; F116 3.37 12.13 12.26"}, {"state": "AlF(CF₃COO)₂", "formula": "AlC₄O₄F₇", "bonded_neighbours_Å": {"Al1": "F2 1.64, O9 1.88, O10 1.88, O16 1.96, O3 1.96, C11 2.23, C4 2.23"}, "bader_charges_e": {"Al1": 2.59, "F2": -0.87, "O3": -1.28, "O9": -1.31, "O10": -1.31, "O16": -1.28}, "homo_lumo_gap_eV": {"r²SCAN+rVV10": 6.07, "HSE06-D3(BJ)": 7.51}, "positions_Å": "Al1 10.27 7.75 8.96; F2 11.50 7.01 8.17; O3 8.75 6.54 8.72; C4 8.23 7.50 8.11; C5 6.83 7.42 7.49; F6 6.04 8.34 8.05; F7 6.30 6.22 7.67; F8 6.91 7.67 6.18; O9 8.89 8.59 8.01; O10 10.22 7.78 10.84; C11 10.81 8.91 10.79; C12 11.16 9.63 12.10; F13 11.95 8.86 12.84; F14 10.03 9.87 12.78; F15 11.77 10.78 11.86; O16 11.09 9.39 9.67"}, {"state": "AlF₃", "formula": "AlF₃", "bonded_neighbours_Å": {"Al1": "F4 1.63, F3 1.63, F2 1.63"}, "bader_charges_e": {"Al1": 2.6, "F4": -0.87}}]}, "run_times": ["r²SCAN+rVV10 relaxation in our DFT code, with the learned potential PET-MAD choosing the steps, 11 runs (122 to 138 atoms): 31 to 329 s each on 16 vCPUs (AMD EPYC, Intel Xeon).", "r²SCAN+rVV10 single point in our DFT code, with a search for lower electronic states, 11 runs (122 to 138 atoms): 44 to 298 s each on 16 vCPUs (AMD EPYC, AMD EPYC 9755, Intel Xeon, Intel Xeon 6975P-C).", "search for low forms with the learned potential PET-MAD and D3(BJ), 7 runs (122 to 138 atoms): 1,474 to 4,270 s each on 16 vCPUs (AMD EPYC, Intel Xeon).", "search for low forms with the learned potential PET-MAD and D3(BJ) (126 atoms): 1,660 s on 32 vCPUs (Intel Xeon).", "rev-vdW-DF2 single point in our DFT code, with a search for lower electronic states, 5 runs (122 to 138 atoms): 33 to 85 s each on 16 vCPUs (AMD EPYC, Intel Xeon).", "RPBE single point in our DFT code, with a search for lower electronic states, 5 runs (122 to 138 atoms): 27 to 133 s each on 16 vCPUs (AMD EPYC, AMD EPYC 9755, Intel Xeon).", "HSE06-D3(BJ) single point in our DFT code, with a search for lower electronic states, 3 runs (122 to 126 atoms): 11 to 13 s each on one H200.", "ωB97M-V single point in our DFT code, with a search for lower electronic states, 3 runs (122 to 126 atoms): 25 to 26 s each on one H200.", "HSE06-D3(BJ) single point in our DFT code, with a search for lower electronic states (132 atoms): 14 s on one H100.", "ωB97M-V single point in our DFT code, with a search for lower electronic states (132 atoms): 32 s on one H100.", "HSE06-D3(BJ) single point in our DFT code, with a search for lower electronic states (138 atoms): 347 s on 16 vCPUs (Intel Xeon 6975P-C).", "ωB97M-V single point in our DFT code, with a search for lower electronic states (138 atoms): 1,114 s on 16 vCPUs (Intel Xeon).", "search for a molecule's low forms with the learned potential OrbMol-v2, 4 runs (2 to 16 atoms): 16 to 84 s each on 8 vCPUs (AMD EPYC).", "r²SCAN+rVV10 relaxation of a molecule in our DFT code, with the learned potential OrbMol-v2 choosing the steps, 4 runs (2 to 16 atoms): 12 to 33 s each on 16 vCPUs (AMD EPYC).", "r²SCAN+rVV10 single point of a molecule in our DFT code, with a search for lower electronic states, 3 runs (2 to 8 atoms): 29 to 38 s each on 8 vCPUs (AMD EPYC).", "rev-vdW-DF2 single point of a molecule in our DFT code, with a search for lower electronic states, 3 runs (2 to 8 atoms): 18 to 27 s each on 8 vCPUs (AMD EPYC).", "RPBE single point of a molecule in our DFT code, with a search for lower electronic states, 3 runs (2 to 8 atoms): 9 to 14 s each on 8 vCPUs (AMD EPYC).", "HSE06-D3(BJ) single point of a molecule in our DFT code, with a search for lower electronic states (8 atoms): 15 s on one H200.", "ωB97M-V single point of a molecule in our DFT code, with a search for lower electronic states (8 atoms): 19 s on one H200.", "HSE06-D3(BJ) single point of a molecule in our DFT code, with a search for lower electronic states, 2 runs (2 to 4 atoms): 19 to 20 s each on 8 vCPUs (AMD EPYC).", "ωB97M-V single point of a molecule in our DFT code, with a search for lower electronic states, 2 runs (2 to 4 atoms): 63 to 66 s each on 8 vCPUs (AMD EPYC).", "r²SCAN+rVV10 single point of a molecule in our DFT code, with a search for lower electronic states (16 atoms): 55 s on 16 vCPUs (AMD EPYC).", "rev-vdW-DF2 single point of a molecule in our DFT code, with a search for lower electronic states (16 atoms): 49 s on 16 vCPUs (Intel Xeon).", "RPBE single point of a molecule in our DFT code, with a search for lower electronic states (16 atoms): 25 s on 16 vCPUs (AMD EPYC).", "HSE06-D3(BJ) single point of a molecule in our DFT code, with a search for lower electronic states (16 atoms): 80 s on 16 vCPUs (Intel Xeon 6975P-C).", "ωB97M-V single point of a molecule in our DFT code, with a search for lower electronic states (16 atoms): 98 s on 16 vCPUs (AMD EPYC)."]}